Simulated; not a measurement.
{"stack_from_the_bottom_up": "Al3Sc(111) | MoSi2(110)", "subject": "The electrical resistance and the adhesion of a clean, sharp join of two conductors, as at the floor of a via in a chip's wiring.", "series": ["Sharp joins with Al3Sc(111) (what changes is the other conductor, and with it the match of the lattices)", "Sharp joins with MoSi2(110) (what changes is the other conductor, and with it the match of the lattices)"], "method": {"structure": "Plane-wave PAW r²SCAN in our DFT code, at 0 K, with a smooth cutoff centred on 450 eV and no spin–orbit coupling. The slab has 185 atoms and 120 Å², with vacuum beyond it and a dipole correction. Its crystals share one plane lattice, at which each bulk was relaxed along the normal. Each lead's outer planes keep that bulk's spacing, and the upper ones move as one block. The rest was relaxed with 8 k-points in the plane and 0.2 eV of Gaussian smearing, without spin.", "search": "The learned potentials PET-MAD-XS and PET-MAD proposed forms, in 360 relaxations and short anneals. Those varied each crystal's translation and twin, and the number of each lead's atoms at its face (by whole formula units), which come from or go to its bulk. 2 of 2 independent searches ended within 0.01 J/m² of PET-MAD's lowest. r²SCAN relaxed 4 forms, and the lowest that kept both leads' crystals whole is given. The faces, their terminations and orientation, and the repeat were chosen, and not searched. The interfaces were kept sharp, so mixing and reaction weren't tried.", "resistance": "Landauer transmission at zero bias between two semi-infinite perfect crystals, from plane-wave PAW DFT in our DFT code, in r²SCAN, PBEsol and LAK (the meta-GGA of Lebeda, Aschebrock and Kümmel), all on one structure. The junction's potential comes from a slab of 354 atoms, with about 15 Å or more of each crystal, k-points that span 38 Å or more, a Gaussian smearing of 0.1 eV and no search for lower electronic states. Each crystal's potential comes from a bulk run of its own. The plane waves fade out smoothly around 450 eV in r²SCAN, 300 eV in PBEsol and 570 eV in LAK. The conductance per area, G, is averaged over the electrons' energies at 300 K, with the atoms at rest, and is summed over 52 inequivalent k-points in r²SCAN, on a fixed mesh of 10×10. With G₁ and G₂ the perfect crystals' ballistic conductances, the specific resistance is 1/G − (1/G₁ + 1/G₂)/2, a formula that takes the arriving electrons' directions to be randomised. 1 fΩ m² is 10⁻¹⁵ Ω m².", "adhesion": "The work of adhesion parts two materials. A bare lead is left with a perfect, pure face, for which any atoms come from or go to its bulk. Each half keeps the stack's plane lattice, and was shaken and relaxed by r²SCAN, with no search for reconstructions. The energies are single points with 16 k-points and 0.15 eV of smearing, extrapolated to none, each with a search for lower electronic states, which tries other magnetic orders in r²SCAN only. PBEsol and RPBE use r²SCAN's structures, scaled evenly to their own mean volume of the two leads."}, "checks_and_errors": {"resistance": "This method missed its lab check. On sharp joins of 27 pairs of elemental metals, the main method differed from the resistances measured in cold, mostly sputtered multilayers by a factor of 1.8 on average, with 16 too high, and several off by over threefold. A magnet counted by a quarter of the sum of its two spins' resistances. Without the 4 pairs that mix most in those samples the mean factor was 1.6. Where two pairs' measurements differ by over 75%, it ordered them rightly 83% of the time. Through a layer of h-BN it was many orders of magnitude under the one measurement, whose transferred sheet may not have been in clean contact. We found no usable measurement for a conducting liner, a residue or a compound's join. As a second code, SIESTA with TBtrans repeated 88 of our smaller junctions in PBEsol, on the same structures and by the same formula. Of those, 53 had a liner or residue, and 81 were drawn at random. It gave no result on 2 more. It hadn't finished 2 more. Our DFT code's whole resistance differed from SIESTA's by a median 1.9%, and by at most 17%.", "adhesion": "Works of adhesion missed our lab check, on 12 similar pairs, nearly all with Cu. Clean cells at 0 K differed from the measurements, most of which were made hot, by 99% of their size on average (10 too high).", "our_tests_of_these_stacks": "In 12 stacks, longer leads with refined k-points moved the resistance by under 4%, but by 9% through graphene. In eight, denser k-points moved the work by under 1%. Relaxing 4 Å more of each lead moved the work by up to 3%, and the resistance by up to 4% in six joins and by 5, 9 and 21% through three crystalline films. In 12 joins drawn at random, a search of twice the effort from another seed found a form over 0.01 J/m² lower once, by 0.02 J/m². Another orientation can change both values far more. ", "limits": "A real join is often rough, mixed or contaminated. A small repeat has no widely spaced misfit dislocations, and fixes the crystals' orientation and strain."}, "layers_in_r²SCAN": {"lower Al3Sc": {"crystal": "L12", "surface_cells": 4, "principal_strains_in_the_plane_percent": [1.8, 1.7], "strain_along_the_normal_percent": -0.7}, "upper MoSi2": {"crystal": "C11b", "surface_cells": 7, "principal_strains_in_the_plane_percent": [-1.6, -1.8], "strain_along_the_normal_percent": 0.6, "least_angle_between_its_closest_rows_and_those_of_the_crystal_below_deg": 10}, "atoms_added_to_the_lower_and_the_upper_lead's_perfect_face": [0, 0]}, "resistance": {"by_method": {"r²SCAN": {"specific_resistance_fOhm_m2": 9.22, "conductance_per_fOhm_m2": 0.06869, "perfect_crystal's_ballistic_conductance_per_fOhm_m2": {"lower Al3Sc": 0.537, "upper MoSi2": 0.114}, "percent_of_channels_reflected": {"lower Al3Sc": 87.2, "upper MoSi2": 39.5}, "percent_that_must_reflect_for_want_of_a_channel_at_the_same_wavevector_of_this_cell": {"lower Al3Sc": 79.0, "upper MoSi2": 1.0}, "change_in_the_resistance_on_every_other_k_point_percent": 4.8}, "PBEsol": {"specific_resistance_fOhm_m2": 8.65, "conductance_per_fOhm_m2": 0.0733, "perfect_crystal's_ballistic_conductance_per_fOhm_m2": {"lower Al3Sc": 0.542, "upper MoSi2": 0.123}, "percent_of_channels_reflected": {"lower Al3Sc": 86.5, "upper MoSi2": 40.3}, "percent_that_must_reflect_for_want_of_a_channel_at_the_same_wavevector_of_this_cell": {"lower Al3Sc": 77.0, "upper MoSi2": 0.0}, "change_in_the_resistance_on_every_other_k_point_percent": 1.0}, "LAK": {"specific_resistance_fOhm_m2": 10.1, "conductance_per_fOhm_m2": 0.06331, "perfect_crystal's_ballistic_conductance_per_fOhm_m2": {"lower Al3Sc": 0.536, "upper MoSi2": 0.104}, "percent_of_channels_reflected": {"lower Al3Sc": 88.2, "upper MoSi2": 39.4}, "percent_that_must_reflect_for_want_of_a_channel_at_the_same_wavevector_of_this_cell": {"lower Al3Sc": 80.0, "upper MoSi2": 0.0}, "change_in_the_resistance_on_every_other_k_point_percent": 3.4}}, "range_across_methods_as_percent_of_their_mean": 15.3, "what_it_adds_to_a_via_of_10_by_10_nm_in_r²SCAN_ohm": 92.2, "specific_resistance_if_the_join_scattered_every_electron_at_random_from_r²SCAN's_leads_fOhm_m2": 5.33}, "adhesion": {"lower Al3Sc | upper MoSi2": {"work_of_adhesion_J_m2": {"r²SCAN": 2.4, "PBEsol": 2.65, "RPBE": 2.05}, "work_functions_of_the_parted_faces_in_r²SCAN_eV": {"lower half": 4.3, "upper half": 4.11}}}, "other_low_forms": [{"r²SCAN_energy_over_the_given_form_J_m2": 0.034, "r²SCAN_specific_resistance_fOhm_m2": 7.92, "doubts": ["Some of these results are doubtful; see the notes after them."], "notes_on_the_results": {"doubts": ["In r²SCAN: a crystal has few channels. "]}}], "with_copper_for_comparison": {"Cu(111) | Al3Sc(111)": {"specific_resistance_fOhm_m2": {"r²SCAN": 1.59, "PBEsol": 1.6, "LAK": 1.6}, "work_of_adhesion_J_m2": {"r²SCAN": 2.57, "PBEsol": 2.73, "RPBE": 1.98}}, "Cu(111) | MoSi2(110)": {"specific_resistance_fOhm_m2": {"r²SCAN": 14.8, "PBEsol": 13.5, "LAK": 16.3}, "work_of_adhesion_J_m2": {"r²SCAN": 2.84, "PBEsol": 3.14, "RPBE": 2.22}}}, "bonds_and_charges_in_r²SCAN": {"lower Al3Sc | upper MoSi2": {"spacing_of_the_two_first_layers_A": 2.38, "their_ranges_of_heights_A": [0.31, 0.42], "pairs_of_the_two_materials": {"Al-Si": {"shortest_A": 2.48, "within_2.78_A": {"per_nm2": 10.0, "mean_A": 2.61}}, "Al-Mo": {"shortest_A": 2.62, "within_3.19_A": {"per_nm2": 11.7, "mean_A": 2.9}}, "Sc-Si": {"shortest_A": 2.61, "within_3.07_A": {"per_nm2": 5.0, "mean_A": 2.77}}, "Sc-Mo": {"shortest_A": 2.84, "within_3.48_A": {"per_nm2": 3.3, "mean_A": 2.97}}}, "atoms_at_the_interface": {"lower Al3Sc": {"Al": {"atoms": 12, "mean_bader_charge_e": 0.13}, "Sc": {"atoms": 4, "mean_bader_charge_e": 1.34}}, "upper MoSi2": {"Mo": {"atoms": 7, "mean_bader_charge_e": -0.2}, "Si": {"atoms": 14, "mean_bader_charge_e": -0.42}}}}, "the leads' deeper relaxed planes": {"lower Al3Sc": {"Al": {"atoms": 24, "mean_bader_charge_e": -0.44}, "Sc": {"atoms": 8, "mean_bader_charge_e": 1.29}}, "upper MoSi2": {"Mo": {"atoms": 14, "mean_bader_charge_e": 0.12}, "Si": {"atoms": 28, "mean_bader_charge_e": -0.05}}}, "net_bader_charge_e_per_nm2": {"lower Al3Sc": 6.0, "upper MoSi2": -6.0}}, "notes": ["In r²SCAN, PBEsol and LAK: a crystal has few channels. "], "structure": {"about": "The relaxed slab. Its first 32 atoms and its next 42 are perfect crystal, which the lower and the upper lead continue.", "cell_A": [[11.7673, 0.0, 0.0], [-5.8937, 10.178, 0.0], [0.0, 0.0, 34.0]], "atoms_A": [["Al", -1.481, 9.33, 8.843], ["Al", 1.466, 4.241, 8.843], ["Al", 4.403, 9.33, 8.843], ["Al", 7.35, 4.241, 8.843], ["Al", 2.935, 6.786, 8.843], ["Al", 5.881, 1.697, 8.843], ["Al", -2.949, 6.786, 8.843], ["Al", -0.002, 1.697, 8.843], ["Al", 1.461, 9.33, 8.843], ["Al", 4.408, 4.241, 8.843], ["Al", -4.423, 9.33, 8.843], ["Al", -1.476, 4.241, 8.843], ["Sc", -0.007, 6.786, 8.843], ["Sc", 2.94, 1.697, 8.843], ["Sc", 5.876, 6.786, 8.843], ["Sc", 8.823, 1.697, 8.843], ["Al", 1.469, 0.849, 6.5], ["Al", -1.478, 5.938, 6.5], ["Al", 7.353, 0.849, 6.5], ["Al", 4.406, 5.938, 6.5], ["Al", -0.009, 8.482, 6.5], ["Al", 2.938, 3.393, 6.5], ["Al", 5.875, 8.482, 6.5], ["Al", 8.821, 3.393, 6.5], ["Al", 4.411, 0.849, 6.5], ["Al", 1.464, 5.938, 6.5], ["Al", 10.295, 0.849, 6.5], ["Al", 7.348, 5.938, 6.5], ["Sc", -2.951, 8.482, 6.5], ["Sc", -0.004, 3.393, 6.5], ["Sc", 2.933, 8.482, 6.5], ["Sc", 5.88, 3.393, 6.5], ["Mo", 3.939, 1.308, 25.124], ["Mo", 2.25, 10.032, 25.124], ["Mo", 6.454, 8.578, 25.124], ["Mo", -1.109, 7.124, 25.124], ["Mo", 3.095, 5.67, 25.124], ["Mo", 7.299, 4.216, 25.124], ["Mo", -0.265, 2.762, 25.124], ["Si", -0.268, 9.558, 25.124], ["Si", 3.936, 8.104, 25.124], ["Si", -3.627, 6.65, 25.124], ["Si", 0.577, 5.196, 25.124], ["Si", 4.781, 3.742, 25.124], ["Si", 8.985, 2.288, 25.124], ["Si", 1.422, 0.834, 25.124], ["Si", -2.796, 9.052, 25.124], ["Si", 1.408, 7.598, 25.124], ["Si", 5.612, 6.144, 25.124], ["Si", -1.951, 4.69, 25.124], ["Si", 2.253, 3.236, 25.124], ["Si", 6.457, 1.782, 25.124], ["Si", 10.661, 0.328, 25.124], ["Mo", 1.837, 2.035, 27.401], ["Mo", 6.041, 0.581, 27.401], ["Mo", 4.352, 9.305, 27.401], ["Mo", -3.211, 7.851, 27.401], ["Mo", 0.993, 6.397, 27.401], ["Mo", 5.197, 4.943, 27.401], ["Mo", 9.401, 3.489, 27.401], ["Si", 3.524, 0.107, 27.401], ["Si", 1.834, 8.831, 27.401], ["Si", 6.038, 7.377, 27.401], ["Si", -1.525, 5.923, 27.401], ["Si", 2.679, 4.469, 27.401], ["Si", 6.883, 3.015, 27.401], ["Si", -0.68, 1.561, 27.401], ["Si", -4.898, 9.779, 27.401], ["Si", -0.694, 8.325, 27.401], ["Si", 3.51, 6.871, 27.401], ["Si", 7.714, 5.417, 27.401], ["Si", 0.151, 3.963, 27.401], ["Si", 4.355, 2.509, 27.401], ["Si", 8.559, 1.055, 27.401], ["Al", 7.33, 4.223, 16.075], ["Al", 4.474, 9.351, 15.82], ["Al", 1.441, 4.223, 16.092], ["Al", -1.503, 9.318, 16.045], ["Al", 0.183, 1.666, 15.916], ["Al", -3.015, 6.644, 15.866], ["Al", 5.899, 1.77, 15.867], ["Al", 2.705, 6.768, 15.925], ["Al", -1.485, 4.188, 15.949], ["Al", -4.324, 9.257, 15.912], ["Al", 4.353, 4.26, 15.956], ["Al", 1.297, 9.379, 15.898], ["Sc", 8.877, 1.628, 15.972], ["Sc", 5.784, 6.806, 16.0], ["Sc", 3.054, 1.658, 15.793], ["Sc", -0.162, 6.792, 15.787], ["Al", 4.394, 5.919, 13.603], ["Al", 7.356, 0.852, 13.555], ["Al", -1.516, 5.916, 13.514], ["Al", 1.497, 0.842, 13.54], ["Al", 8.84, 3.368, 13.6], ["Al", 5.876, 8.455, 13.598], ["Al", 2.937, 3.408, 13.547], ["Al", -0.031, 8.496, 13.506], ["Al", 7.311, 5.938, 13.57], ["Al", 10.303, 0.835, 13.563], ["Al", 1.442, 5.922, 13.54], ["Al", 4.452, 0.849, 13.506], ["Sc", 5.892, 3.389, 13.563], ["Sc", 2.894, 8.479, 13.583], ["Sc", 0.008, 3.403, 13.584], ["Sc", -2.924, 8.474, 13.519], ["Al", 1.467, 7.635, 11.197], ["Al", 4.407, 2.541, 11.192], ["Al", 7.332, 7.619, 11.2], ["Al", -1.477, 2.536, 11.212], ["Al", 5.869, 5.093, 11.212], ["Al", 8.829, 0.01, 11.217], ["Al", -0.011, 5.077, 11.191], ["Al", 2.941, -0.009, 11.174], ["Al", 4.409, 7.628, 11.208], ["Al", 7.354, 2.538, 11.2], ["Al", -1.487, 7.625, 11.174], ["Al", 1.467, 2.538, 11.202], ["Sc", 2.935, 5.091, 11.235], ["Sc", 5.884, -0.001, 11.197], ["Sc", 8.801, 5.076, 11.234], ["Sc", -5.886, 10.165, 11.244], ["Mo", 4.356, 9.306, 18.433], ["Mo", -3.251, 7.885, 18.259], ["Mo", 1.049, 6.348, 18.311], ["Mo", 5.252, 4.935, 18.397], ["Mo", 9.344, 3.504, 18.367], ["Mo", 1.783, 2.078, 18.331], ["Mo", 6.083, 0.54, 18.214], ["Si", 6.033, 7.374, 18.531], ["Si", -1.527, 5.911, 18.108], ["Si", 2.771, 4.451, 18.333], ["Si", 6.869, 2.968, 18.299], ["Si", -0.749, 1.571, 18.243], ["Si", 3.437, 0.164, 18.233], ["Si", 1.889, 8.772, 18.335], ["Si", 3.598, 6.868, 18.24], ["Si", 7.724, 5.477, 18.285], ["Si", 0.072, 3.983, 18.349], ["Si", 4.353, 2.534, 18.124], ["Si", 8.565, 1.053, 18.505], ["Si", -4.952, 9.831, 18.337], ["Si", -0.619, 8.263, 18.243], ["Mo", 2.233, 10.022, 20.601], ["Mo", 6.467, 8.593, 20.617], ["Mo", -1.108, 7.132, 20.536], ["Mo", 3.108, 5.669, 20.603], ["Mo", 7.299, 4.213, 20.587], ["Mo", -0.281, 2.768, 20.597], ["Mo", 3.945, 1.301, 20.535], ["Si", 3.928, 8.089, 20.589], ["Si", -3.616, 6.662, 20.55], ["Si", 0.582, 5.19, 20.555], ["Si", 4.783, 3.723, 20.548], ["Si", 8.98, 2.3, 20.614], ["Si", 1.418, 0.852, 20.568], ["Si", -0.274, 9.547, 20.529], ["Si", 1.413, 7.582, 20.564], ["Si", 5.619, 6.133, 20.628], ["Si", -1.955, 4.709, 20.539], ["Si", 2.25, 3.246, 20.559], ["Si", 6.446, 1.772, 20.551], ["Si", 10.669, 0.344, 20.587], ["Si", -2.79, 9.066, 20.532], ["Mo", 6.038, 0.578, 22.848], ["Mo", 4.35, 9.307, 22.866], ["Mo", -3.207, 7.855, 22.85], ["Mo", 0.988, 6.398, 22.852], ["Mo", 5.198, 4.936, 22.866], ["Mo", 9.4, 3.495, 22.863], ["Mo", 1.842, 2.037, 22.85], ["Si", 1.828, 8.822, 22.861], ["Si", 6.041, 7.377, 22.862], ["Si", -1.526, 5.925, 22.839], ["Si", 2.68, 4.465, 22.842], ["Si", 6.88, 3.011, 22.841], ["Si", -0.682, 1.563, 22.858], ["Si", 3.527, 0.107, 22.825], ["Si", -0.697, 8.326, 22.822], ["Si", 3.511, 6.87, 22.858], ["Si", 7.718, 5.422, 22.843], ["Si", 0.149, 3.97, 22.841], ["Si", 4.356, 2.507, 22.84], ["Si", 8.556, 1.056, 22.859], ["Si", -4.892, 9.79, 22.864]]}, "run_times": ["r²SCAN relaxation of a bulk crystal, in our DFT code, 2 runs (3 to 4 atoms): 8 to 11 s each on 16 vCPUs (AMD EPYC).", "r²SCAN relaxation of the bulk crystals on their common plane lattice, in our DFT code (4 atoms): 64 s on 16 vCPUs (AMD EPYC).", "search for the stack's forms with the learned potentials PET-MAD-XS and PET-MAD, 2 runs (185 atoms): 740 to 754 s each on 16 vCPUs (AMD EPYC, Intel Xeon).", "r²SCAN relaxation of the stack, in our DFT code, 4 runs (182 to 185 atoms): 190 to 581 s each on 32 vCPUs (AMD EPYC, Intel Xeon).", "r²SCAN single point of a strained bulk crystal, in our DFT code (3 atoms): 50 s on 16 vCPUs (AMD EPYC).", "r²SCAN single point, in our DFT code, 2 runs (185 atoms): 1,361 to 1,636 s each on 32 vCPUs (Intel Xeon).", "r²SCAN relaxation of one of the parted halves, in our DFT code, 2 runs (80 to 105 atoms): 49 to 97 s each on 16 vCPUs (AMD EPYC).", "r²SCAN single point, in our DFT code, 2 runs (80 to 105 atoms): 532 to 1,177 s each on 16 vCPUs (Intel Xeon).", "PBEsol relaxation of a bulk crystal, in our DFT code, 2 runs (3 to 4 atoms): 8 to 13 s each on 16 vCPUs (AMD EPYC).", "PBEsol single point, in our DFT code, 2 runs (80 to 105 atoms): 185 to 865 s each on 16 vCPUs (AMD EPYC, Intel Xeon).", "RPBE relaxation of a bulk crystal, in our DFT code, 2 runs (3 to 4 atoms): 12 to 14 s each on 16 vCPUs (AMD EPYC).", "RPBE single point, in our DFT code, 2 runs (80 to 105 atoms): 292 to 426 s each on 16 vCPUs (AMD EPYC, Intel Xeon).", "PBEsol single point, in our DFT code (185 atoms): 34 s on one H100.", "RPBE single point, in our DFT code (185 atoms): 40 s on one H100.", "r²SCAN transmission in our DFT code, 3 runs (354 atoms): 176 to 1,119 s each on one H100.", "PBEsol transmission in our DFT code (354 atoms): 116 s on one H100.", "LAK transmission in our DFT code (354 atoms): 229 s on one H100."]}